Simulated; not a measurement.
{"formula": "Y3NS3", "space_group": "Pnma", "property": "orbital make-up of the electronic states", "method": {"name": "r²SCAN, with Löwdin's projections of the states", "program": "our DFT code", "known_error": "In our tests on 61 crystals, our DFT code and VASP agreed within 0.05 eV on a centre and 1 point on a share nine times in ten, but another choice of orbitals often changes a share by 10 to 60% of itself, and typically moves a centre by 0.1 eV, or by 0.3 for an early metal's d and 0.7 for a metal's p."}, "notes": ["Our DFT code projects the states on free atoms' orbitals, made orthogonal by Löwdin's method, and our own script averages over energy, so counts and shares are approximate.", "A shell's centre is the mean energy of the middle 80% of its filled states, over all its element's atoms, and its marks are the means around their 10% and 90% points. Its count includes its share of the bonds, so a formally empty shell has one too.", "What a shell has below the lowest energy that is counted, as in the 2s bands of N, O and F, is left out, so its count can be short.", "Energies are from the valence-band top, and states are counted down to −12 eV. A shell may have gaps between its marks, so its centre is a mean and needn't be a level. Weight in a distant band can pull a mark far out, and the centre too.", "The shares of the highest filled and the lowest empty state are means over any states that are degenerate with them. Those within 0.3 eV can differ, since a flatter band nearby can outweigh that state.", "The rest of the states lies in shells that aren't named, such as most elements' outer s, or in no orbital, as between the atoms. Most metals' empty p shells aren't projected on, so their neighbours' counts and shares take in part of that weight.", "The d shell of Y is wide enough to take in part of the neighbours' states, so its weight in the filled states can be too high.", "The remaining notes are on the crystal's structure and ground state.", "The gap in r²SCAN is typically 20 to 30% too narrow, by our tests."], "caution": "The crystal's structure or ground state is in some doubt; see the notes after the results.", "structure": {"cell": {"a": 11.947, "b": 3.82, "c": 12.906}, "sites": [["Y", "4c", 0.0486, 0.25, 0.1419], ["Y", "4c", 0.0644, 0.25, 0.6324], ["Y", "4c", 0.2101, 0.25, 0.8589], ["N", "4c", 0.033, 0.25, 0.798], ["S", "4c", 0.0947, 0.25, 0.4033], ["S", "4c", 0.2764, 0.25, 0.1919], ["S", "4c", 0.3673, 0.25, 0.4904]], "relaxed_in": "r²SCAN", "starting_structure": "a calculated one from the Alexandria database"}, "values": {"filled_shells": {"Y 4d": {"electrons_per_atom": 1.6, "centre_eV": -2.73, "lower_mark_eV": -9.6, "upper_mark_eV": -0.8}, "N 2p": {"electrons_per_atom": 4.1, "centre_eV": -1.17, "lower_mark_eV": -2.7, "upper_mark_eV": -0.4}, "S 3p": {"electrons_per_atom": 4.8, "centre_eV": -2.21, "lower_mark_eV": -3.5, "upper_mark_eV": -0.7}}, "shares_within_0.3_eV_of_the_valence_band_top_percent": {"S 3p": 57, "N 2p": 33, "Y 4d": 7, "the rest": 3}, "shares_within_0.3_eV_of_the_conduction_band_bottom_percent": {"Y 4d": 81, "S 3p": 10, "N 2p": 2, "the rest": 7}, "shares_of_the_highest_filled_state_percent": {"S 3p": 61, "N 2p": 30, "Y 4d": 7, "the rest": 2}, "shares_of_the_lowest_empty_state_percent": {"Y 4d": 81, "S 3p": 9, "N 2p": 2, "the rest": 8}}, "ground_state": {"method": "r²SCAN", "program": "our DFT code", "energy_above_hull_meV_per_atom": 9, "magnetic_order": "none"}, "notes_on_the_results": {"notes": ["The remaining notes are on the crystal's structure and ground state.", "Learned potentials relaxed some other structures of this formula and put them higher, and DFT didn't calculate them, so one may still be lower."]}, "run_times": {"this_property": ["Our DFT code, r²SCAN single point with density of states (28 atoms, 63 k-points, 375-point k-mesh for the density of states): 60 s on 16 vCPUs (AMD EPYC)."]}}